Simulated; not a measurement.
{"formula": "FrPuO4", "space_group": "P4/mmm", "property": "Bader charges", "method": {"name": "r²SCAN+U (U = 1 eV on Pu), with Bader's analysis of the density", "program": "our DFT code", "known_error": "In our tests on over 100 crystals, our DFT code's and VASP's mean charges of an element differed by 0.01 e in the median, and by about 0.3 e at most, in perchlorates, where our DFT code's match a calculation with all the electrons."}, "notes": ["Sites are numbered by element in the order of the structure's list, and are given only where an element's atoms differ by 0.05 e or more.", "A Bader charge is not an oxidation state: in a salt it's usually smaller, and in an alloy it also counts how the atoms share the space.", "Our own script averages the atoms' charges, and gives any maximum of the density on a bond between two like atoms of a non-metal or metalloid to those atoms.", "The values leave out spin–orbit coupling.", "The remaining notes are on the crystal's structure and ground state.", "Nearly all the compounds of Fr from which the hull is built are copies of like elements' compounds, so a missing competing phase is likelier than usual.", "With spin–orbit coupling a gap in r²SCAN+U is usually too narrow, so it needn't be nearer the real one than the gap without.", "r²SCAN+U can choose the wrong magnetic order, or give one to a crystal that really has none."], "caution": "The crystal's structure or ground state is in some doubt; see the notes after the results.", "values": {"mean_charges_e": {"Fr": 0.93, "Pu": 2.81, "O": -0.93}, "charges_of_unlike_sites_e": {"O1": -0.99, "O2": -0.88}, "mean_basin_volumes_Å3": {"Fr": 38.2, "Pu": 13.2, "O": 15.6}}, "structure": {"cell": {"a": 4.202, "c": 6.445}, "sites": [["Fr", "1a", 0, 0, 0], ["Pu", "1d", 0.5, 0.5, 0.5], ["O", "2e", 0, 0.5, 0.5], ["O", "2h", 0.5, 0.5, 0.2201]], "relaxed_in": "r²SCAN+U (U = 1 eV on Pu)", "starting_structure": "a guess, made by putting other elements into another crystal's structure, with its cell estimated from like compounds, by learned potentials and a fit to DFT's volumes"}, "ground_state": {"method": "r²SCAN+U", "program": "our DFT code", "energy_above_hull_meV_per_atom": 26, "magnetic_order": "antiferromagnetic"}, "notes_on_the_results": {"notes": ["The remaining notes are on the crystal's structure and ground state.", "The ground state's moments on plutonium are the spins alone, without the orbital moments that spin–orbit coupling brings. The real moments on plutonium, and their order, may be quite different, or they may vanish."]}, "run_times": {"this_property": ["Our DFT code, r²SCAN+U single point with Bader charges (12 atoms, 200 k-points, spin-polarised): 99 s on 4 vCPUs (Intel Xeon)."]}}